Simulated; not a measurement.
{"formula": "Sr2InAlS5", "space_group": "Cmc2_1", "property": "electronic permittivity and Born charges", "method": {"name": "HSE06 perturbation theory, with the ions held, on the structure from r²SCAN", "program": "dft", "known_error": "In our tests of HSE06 on 19 crystals without moments, the electronic permittivity was typically 2% from the measured one, and at worst 35% too low."}, "notes": ["The indices and the reflectance, at normal incidence, hold well below the gap and above the vibrations, and the polarisability is by Clausius and Mossotti's relation. A single permittivity is a mean over directions, and the single index and the reflectance follow from the mean electronic permittivity. The principal indices are listed lowest first, and the birefringence is their spread.", "Tensors have x along a and y in the plane of a and b, and a Born tensor is that of the atom at its site's listed position, with a row for each direction of the field. An element's sites are numbered in the structure's order.", "The structure's stability wasn't tested in HSE06.", "The remaining notes are on the crystal's structure and ground state.", "The gap in r²SCAN is typically 20 to 30% too narrow, by our tests."], "caution": "Some of these results are doubtful; see the notes after them.", "structure": {"cell": {"a": 3.877, "b": 17.774, "c": 12.196}, "sites": [["Sr", "4a", 0, 0.1128, 0], ["Sr", "4a", 0, 0.1242, 0.3657], ["In", "4a", 0, 0.2164, 0.6502], ["Al", "4a", 0, 0.4386, 0.2406], ["S", "4a", 0, 0.0476, 0.6396], ["S", "4a", 0, 0.2865, 0.0078], ["S", "4a", 0, 0.3161, 0.2968], ["S", "4a", 0, 0.3557, 0.6791], ["S", "4a", 0, 0.4984, 0.3992]], "relaxed_in": "r²SCAN", "starting_structure": "a calculated one from the Alexandria database"}, "values": {"electronic_permittivity": 5.05, "refractive_index": 2.25, "principal_refractive_indices": [2.211, 2.238, 2.292], "birefringence": 0.081, "reflectance_below_the_gap": 0.148, "electronic_polarisability_Å3_per_formula_unit": 28.8, "electronic_permittivity_tensor": [[5.25, 0, 0], [0, 5.01, 0], [0, 0, 4.89]], "born_charges_e": [{"site": "Sr1", "mean": 2.59, "tensor": [[2.37, 0, 0], [0, 2.6, 0.26], [0, 0.28, 2.8]]}, {"site": "Sr2", "mean": 2.63, "tensor": [[2.55, 0, 0], [0, 2.61, -0.2], [0, 0.2, 2.73]]}, {"site": "In", "mean": 3.37, "tensor": [[4.12, 0, 0], [0, 3.27, -0.21], [0, -0.19, 2.73]]}, {"site": "Al", "mean": 2.49, "tensor": [[2.81, 0, 0], [0, 2.55, 0.21], [0, 0.36, 2.09]]}, {"site": "S1", "mean": -2.11, "tensor": [[-2.61, 0, 0], [0, -2.16, -0.11], [0, -0.02, -1.57]]}, {"site": "S2", "mean": -2.35, "tensor": [[-2.89, 0, 0], [0, -1.8, 0.21], [0, 0.24, -2.36]]}, {"site": "S3", "mean": -2.28, "tensor": [[-2.42, 0, 0], [0, -2.29, -0.19], [0, -0.25, -2.14]]}, {"site": "S4", "mean": -2.24, "tensor": [[-2.08, 0, 0], [0, -2.38, -0.05], [0, -0.07, -2.26]]}, {"site": "S5", "mean": -2.09, "tensor": [[-1.86, 0, 0], [0, -2.4, -0.1], [0, -0.19, -2.02]]}]}, "ground_state": {"method": "r²SCAN", "program": "dft", "energy_above_hull_meV_per_atom": 23, "magnetic_order": "none"}, "notes_on_the_results": {"notes": ["Those differ slightly, which adds to the error of any difference between the runs, and can by itself fail a check.", "The field's k-mesh was a little too coarse. So HSE06's response is corrected by two thirds of the change that r²SCAN shows from that mesh to a converged one, since HSE06's electronic permittivity changed by about that share in our tests. Uncorrected, the mean electronic permittivity is 4.95."]}, "run_times": {"this_property": ["HSE06 single point (18 atoms, 10 k-points): 28 s on 16 vCPUs (Intel Xeon).", "HSE06 DFPT permittivity and Born charges with their ground state (18 atoms, 10 k-points): 11 min on 16 vCPUs (Intel Xeon).", "r²SCAN DFPT permittivity and Born charges with their ground state (18 atoms, 10 k-points): 50 s on 16 vCPUs (Intel Xeon).", "r²SCAN DFPT permittivity and Born charges with their ground state (18 atoms, 40 k-points, further k-points of its own for the field's response): 64 s on 16 vCPUs (Intel Xeon).", "Together these used 3.5 vCPU-hours."]}}